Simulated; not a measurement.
{"formula": "ErBi2O4I", "space_group": "P4/mmm", "property": "Seebeck coefficient against doping and temperature", "of": {"carriers": "electrons"}, "method": {"name": "Boltzmann equation at a constant relaxation time, on r²SCAN's bands with spin–orbit coupling", "program": "VASP 6.6.1 and BoltzTraP2 26.3.1", "known_error": "In our only tests with gaps over 1 eV in r²SCAN, on three oxides and TiCoSb, whose gaps reach 2.2 eV, it fell short of all 14 measured coefficients, typically by a third."}, "notes": ["The bands are VASP's, with its own PAW files, since our DFT code can't give spin–orbit coupling with the PAW files that we made to hold 4f in the core. So their gap without the coupling can differ from the ground state's.", "BoltzTraP2 interpolated the bands from 257 k-points that symmetry leaves distinct, and misses further points near the edges by about 1 meV.", "Each mass is that of one parabolic band with as many electrons and the same conductivity or Seebeck coefficient.", "The values without an axis are for grains of all orientations side by side.", "While one sign of carrier conducts, the coefficient depends on how the relaxation time changes with energy, and not on its length. The second set of values has scattering in proportion to the density of states, which in doped crystals missed measurements by more, nearly always falling short, and sometimes had the wrong sign.", "The highest power factor is sought among the dopings of 10¹⁷ to 10²¹ per cm³ that give the coefficient the carriers' own sign, and leave the Fermi level within 0.5 eV of the gap.", "Doping only moves the Fermi level in the static crystal's bands, which is crude at 10²¹ per cm³. Phonon drag and polarons are left out, and whether the crystal can be so doped or so heated isn't calculated.", "The remaining notes are on the crystal's structure and ground state.", "Er is calculated as trivalent, with its 4f electrons held in the core, so their moment and levels are left out. Its PAW file is pslibrary's, regenerated with an added f projector that was set by agreement with VASP.", "The gap in r²SCAN is typically 20 to 30% too narrow, by our tests.", "With spin–orbit coupling a gap in r²SCAN is usually too narrow, so it needn't be nearer the real one than the gap without.", "The ground state's values with spin–orbit coupling are our DFT code's without it, plus the changes that VASP finds in r²SCAN, since our DFT code can't add it with our PAW files that hold 4f electrons in the core."], "caution": "Some of these results are doubtful; see the notes after them.", "structure": {"cell": {"a": 3.889, "c": 9.667}, "sites": [["Er", "1a", 0, 0, 0], ["Bi", "2h", 0.5, 0.5, 0.2532], ["O", "4i", 0, 0.5, 0.1394], ["I", "1b", 0, 0, 0.5]], "relaxed_in": "r²SCAN", "starting_structure": "a measured one from the Crystallography Open Database"}, "values": {"net_doping_per_cm3": [1e+18, 1e+19, 1e+20, 1e+21], "seebeck_coefficient_microvolt_per_K": {"300 K": [-329, -148, -41, null], "600 K": [-420, -229, -79, null], "900 K": [-475, -280, -112, null]}, "seebeck_coefficient_with_scattering_by_density_of_states_microvolt_per_K": {"300 K": [-276, -106, -14, null], "600 K": [-364, -175, -32, null], "900 K": [-414, -220, -53, null]}, "seebeck_coefficient_by_axis_microvolt_per_K": {"a": {"300 K": [-328, -148, -41, null], "600 K": [-420, -229, -81, null], "900 K": [-476, -282, -115, null]}, "c": {"300 K": [-329, -149, -39, null], "600 K": [-420, -228, -71, null], "900 K": [-468, -273, -95, null]}}, "conductivity_over_relaxation_time_1e18_per_ohm_m_s": {"300 K": [0.1, 1.0, 8.1, null], "600 K": [0.096, 0.94, 7.7, null], "900 K": [0.086, 0.85, 7.0, null]}, "conductivity_over_relaxation_time_by_axis_1e18_per_ohm_m_s": {"a": {"300 K": [0.13, 1.3, 10, null], "600 K": [0.12, 1.2, 9.6, null], "900 K": [0.11, 1.1, 8.9, null]}, "c": {"300 K": [0.054, 0.52, 4.2, null], "600 K": [0.049, 0.48, 3.9, null], "900 K": [0.044, 0.43, 3.4, null]}}, "fermi_level_above_the_conduction_band_bottom_eV": {"300 K": [-0.03, 0.05, 0.25, null], "600 K": [-0.12, 0.01, 0.23, null], "900 K": [-0.24, -0.05, 0.21, null]}, "conductivity_mass_in_electron_masses": {"300 K": [0.27, 0.28, 0.35, null], "600 K": [0.29, 0.3, 0.37, null], "900 K": [0.33, 0.33, 0.4, null]}, "seebeck_mass_in_electron_masses": {"300 K": [0.28, 0.28, 0.3, null], "600 K": [0.28, 0.29, 0.3, null], "900 K": [0.29, 0.29, 0.3, null]}, "highest_power_factor_over_relaxation_time_1e10_W_per_m_K2_s": {"300 K": 2.2, "600 K": 5.9, "900 K": 9.5}, "doping_at_that_power_factor_per_cm3": {"300 K": 1e+19, "600 K": 3e+19, "900 K": 5e+19}, "seebeck_coefficient_at_that_power_factor_microvolt_per_K": {"300 K": -136, "600 K": -142, "900 K": -154}}, "ground_state": {"method": "r²SCAN", "program": "our DFT code", "energy_above_hull_meV_per_atom": 0, "magnetic_order_without_4f_moments": "none"}, "notes_on_the_results": {"notes": ["The bands have a gap of 1.42 eV, against a gap of 1.78 eV without spin–orbit coupling. The 4f electrons of Er are held in the core. That leaves out their moments, which would scatter the carriers, and their levels, which may lie in the gap and trap them.", "Within 0.3 eV of their bottom, the conduction bands have minima at Γ (one valley).", "The undoped values hang on the gap, and the coefficient above all on the assumption that electrons and holes have the same relaxation time. At 900 K they hold only for a perfect crystal, since a real one's defects can outnumber so few carriers. At 900 K the coefficient can be tens of μV/K off, since the sums count no state over 18 kT from the Fermi level. At 300 and 600 K the gap is too wide for the sums to give them.", "A null Seebeck coefficient at one doping is where the Fermi level would lie over 0.5 eV beyond the gap, which wasn't calculated.", "The remaining notes are on the crystal's structure and ground state.", "The ground state's band edges weren't searched for again with spin–orbit coupling, so its gap with that may be too wide."]}, "run_times": {"this_property": ["VASP, r²SCAN single point, 2 runs (8 atoms): 39 s (32 k-points, light settings) and 98 s (128 k-points) on 4 vCPUs (AMD EPYC).", "VASP, r²SCAN single point with band energies (8 atoms, 72 k-points, bands at 77 k-points): 3.7 min on 4 vCPUs (AMD EPYC).", "VASP, r²SCAN+SOC single point with band energies, 3 runs (8 atoms, 72 k-points): from 7.4 min (bands at 40 k-points) to 15 min (bands at 146 k-points) on 16 vCPUs (AMD EPYC), summing to 33 min.", "BoltzTraP2, band interpolation and Boltzmann transport (8 atoms, 5 bands, 257 irreducible k-points): 3 s on 4 vCPUs (AMD EPYC).", "BoltzTraP2, band interpolation and search for valleys (8 atoms, 5 bands, 257 irreducible k-points): 2 s on 4 vCPUs (AMD EPYC).", "Together these used 9.2 vCPU-hours."]}}